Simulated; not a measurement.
{"step": "the O vacancy + H₂ → 2 H on its cations", "site": "a vacancy of O", "place": "0.3 Å into the amorphous SiO₂ from interface 3, the second interface of SiO₂ with HfO₂", "stack": "La-doped HfO₂/SiO₂ on Si(001)", "series": ["the reactions of one O vacancy (at O188, a vacancy of O) in a stack of La-doped HfO₂/SiO₂ on Si(001), by the reagent"], "model": "The clean cell has 287 atoms and is 10.9 × 10.9 Å in the plane. It repeats 16 Å of Si, 6 Å of amorphous SiO₂, 11 Å of amorphous HfO₂ and 6 Å of amorphous SiO₂, with no vacuum. The cell is a periodic stack of 16 Å of Si(001), at its own r²SCAN lattice in the plane, and 11 Å of amorphous HfO₂, of about 9.0 g/cm³, with 6 Å of amorphous SiO₂ between them on each side. Two La atoms (1.7×10¹⁴ cm⁻²) lie at each interface of the SiO₂ with the HfO₂, as a dipole layer. The channel's two faces have 24 Si–O and 4 Si–H bonds, and 2 Si–Si between their own atoms. The film has just enough oxygen to close every shell. The learned potentials NEP89 and PET-MAD melted the film and cooled it over about 160 ps, with restraints that kept the faces' chosen bonds, the layers and a small dipole, and kept it from crystallising. It was chosen from several such quenches for a clean gap and a weak field in the channel, in r²SCAN. r²SCAN made and undid 24 defects in it, to let it settle, and relaxed its atoms and its period. A real interface has many local structures, and this is only one model.", "method": "Plane-wave PAW DFT in our DFT code, with waves that fade out about a cutoff of 510 eV and end at 561, the one k-point (¼, ¼, ¼) and 0.01 eV of Gaussian smearing. A model of springs sketched routes for this step, with its possible partners and the sides from which they meet. A learned potential followed those, and proposed 2 routes. The meta-GGA r²SCAN took a single point at each one's top, and relaxed the ends of the lowest 1, with all atoms free in a fixed lattice. It ran a climbing-image nudged elastic band of five inner images on 1 of them. The screened hybrid HSE06 then relaxed that route's ends and band again. The values in the double range-separated hybrid HISS are single points on HSE06's structures. The values in r²SCAN+rVV10 and the GGA RPBE are single points on r²SCAN's structures. The periodic images of each stage's fitted dipole are removed by this study's own model of layered dielectrics. Every functional's start, top and end were solved with a search for lower electronic states. This is one step at one site of one model, and another mechanism can be lower. The energies have no vibrations, tunnelling or temperature.", "known_errors": "Against 10 measured activation energies of H₂'s reaction with dangling bonds and of the H's loss, with zero-point terms, HSE06 was 0.35 eV off on average (16% of their size). That missed our marks, but beat predicting no change between like cases. The others' mean misses were: HISS 0.36 eV (17%), r²SCAN 0.39 eV (18%). At the Si and Ge of a channel, its barriers counted from H₂ in the gas were on average 0.33 eV too low (21%), and its energies to free an H atom 0.48 eV too high (18%). Some of the measured barriers count from H₂ dissolved in the oxide, which could move that first error by 0.1 eV (6%) either way. Those are all in Si, SiGe, SiC or SiO₂, and no other material's, passivant's or step's energy was checked. In 162 cases drawn at random, a wider search from another seed found a top over 0.1 eV lower in r²SCAN for 11, by up to 1.05 eV (65% of its barrier). In 124 cases, VASP's r²SCAN barrier on the same structures differed by 0.01 eV on average (0.9%). A site alone was relaxed once from the clean stack's structure, with no search for lower forms. ", "conventions": "The reaction energy is the end's less the start's. Each is this route's own local minimum, with the reactants or the products side by side, and their lowest form can lie well under it. Atoms keep their numbers in the clean stack, but for added ones and the site's own H, which follow those, and z runs across the layers. Each near atom is given in one periodic image, so a bond may cross the cell's edge. An IAO charge is an atom's charge in our DFT code's intrinsic atomic orbitals.", "bonds_in_HSE06": {"broken": ["H288–H289"], "formed": ["La160–H288", "Si183–H289", "Hf281–H288"]}, "barrier_eV": {"HISS": 0.2, "r²SCAN": 0.12, "r²SCAN+rVV10": 0.13, "RPBE": 0.18}, "reverse_barrier_eV": {"HSE06": 1.34, "HISS": 1.58, "r²SCAN": 1.26, "r²SCAN+rVV10": 1.23, "RPBE": 1.05}, "reaction_energy_eV": {"HSE06": -1.17, "HISS": -1.38, "r²SCAN": -1.14, "r²SCAN+rVV10": -1.1, "RPBE": -0.87}, "eV over the neutral site alone and H₂ in the gas": {"start": {"HSE06": 0.12, "HISS": 0.08, "r²SCAN": 0.03, "r²SCAN+rVV10": -0.08, "RPBE": 0.35}, "top": {"r²SCAN+rVV10": 0.05}, "end": {"HSE06": -1.05, "HISS": -1.3, "r²SCAN": -1.1, "r²SCAN+rVV10": -1.18, "RPBE": -0.52}}, "agreement_of_the_functionals": {"spread_of_the_barrier": "0.08 eV, or 50% of HSE06's barrier", "all_give_the_reaction_energy_one_sign": true}, "paths": {"HSE06": {"distance_along_it_angstrom": [0.0, 0.95, 1.46, 2.2, 2.81, 3.47], "uncorrected_energy_eV": [0.0, 0.03, 0.09, -0.72, -1.13, -1.19], "lengths_angstrom": {"La160–H288": [2.72, 2.64, 2.57, 2.47, 2.37, 2.34, 2.36], "Si183–H289": [2.84, 2.62, 2.42, 2.12, 1.56, 1.48, 1.47], "Hf281–H288": [3.28, 2.93, 2.65, 2.39, 2.13, 2.03, 2.02], "H288–H289": [0.76, 0.77, 0.8, 0.89, 1.6, 2.05, 2.16]}}, "r²SCAN": {"distance_along_it_angstrom": [0.0, 0.65, 1.35, 1.91, 2.5, 3.02, 3.51], "uncorrected_energy_eV": [0.0, 0.05, 0.11, -0.29, -1.01, -1.13, -1.15], "lengths_angstrom": {"La160–H288": [2.71, 2.62, 2.5, 2.41, 2.35, 2.34, 2.36], "Si183–H289": [2.85, 2.55, 2.18, 1.72, 1.49, 1.47, 1.47], "Hf281–H288": [3.24, 2.8, 2.37, 2.17, 2.03, 2.02, 2.01], "H288–H289": [0.76, 0.78, 0.87, 1.33, 1.91, 2.1, 2.17]}}}, "hydrogen's_vibrations_in_r²SCAN": {"moving_atoms_with_all_others_held": ["H288", "H289"], "harmonic_modes_per_cm": {"start": [312, 357, 467, 618, 820, 4047], "top": ["232i", 561, 703, 1202, 1299, 2452], "end": [642, 825, 838, 1015, 1290, 2252], "H₂ in the gas": [4437]}, "zero_point_energy_to_add_eV": {"barrier": {"H": -0.025, "D": -0.018}, "top_over_H₂_in_the_gas": {"H": 0.11, "D": 0.08}, "reverse_barrier": {"H": -0.04, "D": -0.028}, "reaction_energy": {"H": 0.015, "D": 0.011}}}, "rates": {"about": "Estimates as (kT/h) exp(−barrier/kT), with any zero-point term above, and with no entropy or tunnelling. They are for atoms that already lie as at that end, so the supply of a reactant isn't in them. A barrier under 0.15 eV has none, nor has a path with no top between its ends, or an end that is held or that lies over a dip. The isotope ratio is from the harmonic partition functions of the modes above. An error of 0.1 eV is a factor of 18 at 125 °C, and of 6 at 400 °C.", "forward at 125 °C": {"log10_per_second": {"HISS": 10.7, "RPBE": 11.0}, "spread_in_decades": 0.3, "rate_over_that_with_D_for_every_moving_H": 2.0}, "forward at 400 °C": {"log10_per_second": {"HISS": 11.8, "RPBE": 12.0}, "spread_in_decades": 0.2, "rate_over_that_with_D_for_every_moving_H": 1.9}, "reverse at 125 °C": {"log10_per_second": {"HSE06": -3.5, "HISS": -6.6, "r²SCAN": -2.5, "r²SCAN+rVV10": -2.1, "RPBE": 0.1}, "spread_in_decades": 6.7, "rate_over_that_with_D_for_every_moving_H": 1.5}, "reverse at 400 °C": {"log10_per_second": {"HSE06": 3.4, "HISS": 1.6, "r²SCAN": 4.0, "r²SCAN+rVV10": 4.2, "RPBE": 5.6}, "spread_in_decades": 4.0, "rate_over_that_with_D_for_every_moving_H": 1.4}}, "electrons_in_HSE06": {"gap of Si, eV": 1.13, "start": {"iao_charges": {"H288": 0.02, "H289": 0.01, "Si183": 1.01, "Hf281": 1.51, "La160": 1.16}, "localised orbitals over the valence edge of Si": [{"eV": -0.48, "spin": "both", "filling": 1.0, "largest_shares": {"Si183": 0.45, "H289": 0.09, "O254": 0.08, "O210": 0.08}}]}, "top": {"iao_charges": {"H288": -0.11, "H289": 0.01, "Si183": 1.14, "Hf281": 1.5, "La160": 1.15}, "localised orbitals over the valence edge of Si": [{"eV": -0.52, "spin": "both", "filling": 1.0, "largest_shares": {"Si183": 0.3, "H289": 0.18, "H288": 0.14, "O254": 0.07}}]}, "end": {"iao_charges": {"H288": -0.34, "H289": -0.24, "Si183": 1.63, "Hf281": 1.48, "La160": 1.18}, "localised orbitals over the valence edge of Si": [{"eV": -2.07, "spin": "both", "filling": 1.0, "largest_shares": {"H288": 0.55}}]}}, "ends_in_HSE06": {"start": [{"atom": "H288", "bonds_angstrom": {"H289": 0.76}}, {"atom": "H289", "bonds_angstrom": {"H288": 0.76, "La160": 2.647}, "bond_angles_degrees": [87.0]}, {"atom": "Si183", "bonds_angstrom": {"O143": 1.678, "O254": 1.694, "O210": 1.728}, "bond_angles_degrees": [97.6, 99.2, 111.6]}, {"atom": "Hf281", "bonds_angstrom": {"O208": 1.921, "O132": 1.956, "O258": 2.035, "O133": 2.104, "O158": 2.111}}, {"atom": "La160", "bonds_angstrom": {"O151": 2.263, "O208": 2.399, "O264": 2.46, "O282": 2.614, "H289": 2.647, "O159": 2.683, "O261": 2.758, "O122": 2.767}}], "end": [{"atom": "H288", "bonds_angstrom": {"Hf281": 2.019, "La160": 2.358}, "bond_angles_degrees": [111.6]}, {"atom": "H289", "bonds_angstrom": {"Si183": 1.472, "La160": 2.643}, "bond_angles_degrees": [168.3]}, {"atom": "Si183", "bonds_angstrom": {"H289": 1.472, "O143": 1.615, "O254": 1.621, "O210": 1.639}, "bond_angles_degrees": [105.8, 106.7, 107.0, 108.1, 110.0, 118.6]}, {"atom": "Hf281", "bonds_angstrom": {"O208": 1.941, "H288": 2.019, "O132": 2.04, "O258": 2.042, "O133": 2.07, "O158": 2.174}}, {"atom": "La160", "bonds_angstrom": {"O151": 2.26, "H288": 2.358, "O208": 2.421, "O264": 2.529, "O282": 2.548, "H289": 2.643, "O159": 2.68, "O261": 2.731, "O122": 2.841}}]}, "near_atoms_in_HSE06_angstrom": {"start": {"H289": [0.39, 0.69, -0.55], "H288": [0.83, 0.92, -1.12], "Si183": [-0.78, -0.3, 1.84], "La160": [2.3, -1.06, 0.01], "Hf281": [-1.15, -1.65, -1.57], "O208": [0.52, -2.36, -0.96], "O210": [-1.66, 1.19, 1.79], "O258": [-2.23, 0.06, -1.81], "O119": [-1.43, 2.79, -0.33], "O254": [-1.82, -1.63, 2.0], "O133": [-0.21, -0.61, -3.13], "Si141": [-1.49, 2.7, 1.3], "O143": [-0.25, -0.25, 3.43], "O212": [1.88, 3.1, 0.24], "O158": [-2.39, -2.8, -0.3], "O261": [3.34, 1.33, -0.89], "O282": [2.86, -0.89, -2.54], "Hf217": [-1.42, 1.1, -3.47], "O269": [1.85, 1.24, 3.28], "O224": [0.04, 2.56, -3.08], "Si162": [-2.77, -2.72, 1.3], "O122": [1.71, -3.61, 0.92], "O264": [3.7, -0.39, 1.91], "O151": [3.11, -2.91, -1.01], "Si223": [0.68, 0.7, 4.32], "O132": [-1.75, -3.06, -2.78], "Hf279": [1.5, -4.15, -1.16], "O159": [4.88, -0.93, -0.69], "O171": [-4.25, -2.11, -2.1]}, "top, those over 0.1 Å from the start": {"H289": [0.0, 0.0, 0.0], "H288": [-0.83], "Si183": [-0.83, -0.27, 1.93]}, "end, those over 0.1 Å from the start": {"H289": [-0.35, 1.34], "H288": [0.17, -0.15, -0.81], "Si183": [-1.02, -0.23, 2.22], "La160": [2.23, -1.09, -0.13], "Hf281": [-1.06, -1.54, -1.6], "O208": [0.46, -2.54, -0.92], "O133": [-0.27, -0.67, -3.3], "O143": [-0.47, -0.21, 3.74], "O158": [-2.39, -2.68, -0.32], "O269": [1.73, 1.13, 3.28], "O264": [3.6, -0.43, 1.88], "Si223": [0.64, 0.74, 4.45]}}, "run_times": ["r²SCAN relaxation in our DFT code (287 atoms): 182 s on 16 vCPUs (AMD EPYC).", "r²SCAN single point with a search for lower states in our DFT code, 5 runs (286 to 288 atoms): 214 to 1,155 s each on 32 vCPUs (AMD EPYC, Intel Xeon).", "sketches of the reaction's routes from a model of springs: 4 s on 2 vCPUs (AMD EPYC).", "searches for saddles and their ends with a learned potential, and not DFT (288 atoms): 75 s on one shared H100.", "r²SCAN single point in our DFT code, 2 runs (288 atoms): 95 to 145 s each on 16 vCPUs (AMD EPYC, Intel Xeon).", "r²SCAN relaxation of a reaction's end in our DFT code, 3 runs (286 to 288 atoms): 305 to 854 s each on 16 vCPUs (AMD EPYC, Intel Xeon).", "r²SCAN elastic band in our DFT code (288 atoms): 61 s on one H100.", "HSE06 relaxation in our DFT code (287 atoms): 473 s on 32 vCPUs (AMD EPYC).", "HSE06 single point with a search for lower states in our DFT code (287 atoms): 79 s on one H200.", "HSE06 relaxation of a reaction's end in our DFT code, 2 runs (288 atoms): 475 to 590 s each on 32 vCPUs (AMD EPYC).", "HSE06 elastic band in our DFT code (288 atoms): 181 s on one H100.", "HSE06 single point with a search for lower states in our DFT code, 4 runs (286 to 288 atoms): 73 to 75 s each on one H100.", "HSE06 relaxation of a reaction's end in our DFT code (286 atoms): 31 s on one H100.", "HISS single point with a search for lower states in our DFT code, 4 runs (286 to 288 atoms): 92 to 108 s each on one H100.", "HISS single point with a search for lower states in our DFT code (287 atoms): 97 s on one H200.", "RPBE single point with a search for lower states in our DFT code, 5 runs (286 to 288 atoms): 100 to 536 s each on 32 vCPUs (AMD EPYC, Intel Xeon).", "r²SCAN+rVV10 single point with a search for lower states in our DFT code, 5 runs (286 to 288 atoms): 145 to 2,267 s each on 32 vCPUs (AMD EPYC, Intel Xeon).", "r²SCAN displacements of hydrogen in our DFT code, 3 runs (288 atoms): 770 to 1,286 s each on 16 vCPUs (Intel Xeon)."]}